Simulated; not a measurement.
{"formula": "Cs2Pd(CO3)2", "space_group": "C2/m", "property": "refractive index and optical absorption", "method": {"name": "r²SCAN by independent particles, moved to HSE06's gap, without excitons, local fields, phonons or spin–orbit coupling", "program": "dft", "known_error": "In our tests on 54 crystals with direct gaps over 1.2 eV, it missed the refractive index measured below the gap by 3% on average, while Abbe numbers were about a quarter too high, and absorption near the edge was often only half the measured."}, "notes": ["If this gap lies between the filled and the empty d levels of Pd, excitations within that shell can absorb light far below it.", "The onsets share the error of HSE06's gap. We have no test on such crystals, and in our tests on nine compounds of Pd, Pt or Ir without moments, none an oxide, fluoride or chloride, HSE06 missed the measured gap by 0.3 eV on average, either way.", "Coordinates of k are in the reciprocal axes of the conventional cell.", "The remaining notes are on the crystal's structure and ground state.", "In our tests on compounds of Rh, Ir, Pd, Pt or Au with oxygen or a halogen, the gap in r²SCAN was typically 30 to 50% narrower than HSE06's, which may itself be too wide."], "caution": "Some of these results are doubtful; see the notes after them.", "structure": {"cell": {"a": 12.608, "b": 5.059, "c": 6.829, "beta": 116.42}, "sites": [["Cs", "4i", 0.1884, 0, 0.6966], ["Pd", "2a", 0, 0, 0], ["C", "4i", 0.5015, 0, 0.7963], ["O", "4i", 0.3904, 0, 0.151], ["O", "8j", 0.0611, 0.282, 0.2371]], "relaxed_in": "r²SCAN", "starting_structure": "a calculated one from the Alexandria database"}, "values": {"refractive_index_at_long_wavelengths": 1.7, "electronic_permittivity": 2.87, "refractive_index_at_589_nm": 1.73, "refractive_index_at_589_nm_by_polarisation": {"along c": 1.64, "perpendicular to the bc plane": 1.69, "along b": 1.85}, "birefringence_at_long_wavelengths": 0.185, "birefringence_at_589_nm": 0.212, "abbe_number": 28, "onset_of_direct_absorption_at_1_per_μm_eV": 3.76, "onset_above_band_gap_eV": 1.01, "onset_of_direct_absorption_at_10_per_μm_eV": 5.05, "direct_absorption_at_589_nm_per_μm": 0, "efficiency_of_an_ideal_solar_cell_0.5_μm_thick_by_direct_absorption_percent": 1.4}, "ground_state": {"method": "r²SCAN", "program": "dft", "energy_above_hull_meV_per_atom": 4, "magnetic_order": "none"}, "notes_on_the_results": {"notes": ["Every transition is moved up by 1.60 eV, which makes the least direct gap 2.76 eV, as in HSE06. That is also its band gap, to within 0.02 eV.", "The transition across r²SCAN's least direct gap, at the zone-boundary point k = (0.5, 0.5, 0), is forbidden or nearly so: its Kane energy 2|p|²/m is under 0.01 eV. The first transition at that point whose mean Kane energy is 1 eV or more lies 2.32 eV higher.", "Direct absorption that is under 1 per μm, but can still matter in a thick piece, begins at the least direct gap of 2.76 eV.", "Some polarisation reaches 1 per μm at 3.49 eV, and at 4.70 eV all of them do, a spread of 1.21 eV. The first polarisation lies along b and the last along b, 0° apart. In between, the strongest absorption falls back to 0.85 per μm, at 3.68 eV.", "Up to 10 eV, the mean ε₂, smoothed by 0.1 eV, has peaks of 0.51 at 3.9 eV, 2.0 at 5.2 eV, 2.0 at 5.6 eV and 2.2 at 7.6 eV.", "Sunlight (AM1.5G) offers 3.5 mA/cm² above the band gap of 2.75 eV, of which a film 500 nm thick on a mirror, with no reflection at its front, absorbs 0.6. With only the radiative loss of a perfect absorber with that gap, a film's efficiency would be 1.4%. That is as uncertain as the absorption near the edge.", "The shift exceeds the gap that it corrects, so the strength of the absorption near the edge is uncertain."]}, "run_times": {"this_property": ["HSE06 single point with band energies (11 atoms, 100 k-points, bands at 6 k-points): 19 s on 16 vCPUs (Intel Xeon).", "r²SCAN single point with independent-particle optics (11 atoms, 100 k-points, 85 bands, k·p interpolation between the k-points): 41 s on 4 vCPUs (Intel Xeon).", "r²SCAN single point with independent-particle optics (11 atoms, 100 k-points, 1 k-point for the optics, 21 empty bands): 14 s on 4 vCPUs (Intel Xeon).", "Together these used 8.7 vCPU-minutes."]}}